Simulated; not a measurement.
{"material": "amorphous InLuO₃ on GaN", "family": "amorphous insulators on GaN and silicon carbide", "design": {"channel": "GaN", "host": "Lu", "guest": "In", "share": 0.5, "nitrogen": 0}, "what": "one periodic stack of amorphous InLuO₃ and GaN(0001), with two interfaces", "formula": "Ga120In23Lu23H18N120O78", "method": "Quenched from the melt with the learned potential PET-MAD, and partly relaxed in r²SCAN with the channel's inner planes held. The barriers use this stack's line-up, HSE06 edges for the channel, and dielectric-dependent PBE0 edges for the vibrating glass. The channel is two mirrored halves, whose backs are capped with hydrogen and face each other across a gap.", "check_against_measurements": {"summary": "Barriers for holes were compared with 18 photoemission values from three groups, mostly of simple oxides on GaN. A change of insulator within one group's values was 0.63 eV off, against 1.03 eV for predicting no change, but among the metal oxides alone it was hardly better than predicting no change. Barriers for electrons failed the same check (1.6 eV off, no better than no change), and oxynitrides, the interface's own dipole and the other properties are unchecked.", "properties": {"barrier for holes": {"bar": "missed, with an error in a change of 0.63 eV, where 0.5 was allowed and predicting no change gives 1.03", "least_change_taken_as_resolved": "0.65 eV"}}, "failed": {"barrier for electrons": "an error in a change of 1.63 eV, against a bar of 0.50 and 1.60 for predicting no change"}}, "known_limit": "Against 12 measured cases on GaN and SiC, ten of this method's conduction edges were within about 0.8 eV, as often high as low. MgO's was about 3 eV too low, and that of an oxide of Al and Ti 1.5 eV too high. So a change in the barrier for electrons between insulators was no better than predicting none.", "caveats": ["By our own rule, a cell is partly crystallised if its cations' strongest Bragg peak is over half a perfect crystal's. Glassy ones have 0.15 to 0.4 of it, and some lie between.", "The hybrid's gaps of these glasses can miss those of real films by about 2 eV either way. Silica's is 9.9 eV against a measured 8.9 (Afanas'ev and Stesmans, 2000), and MgO's barriers on GaN are 2.3 eV for holes and 0.1 for electrons, against a measured 1.2 and 2.8 (Supardan and colleagues, 2019)."], "quench_ps": 13.8, "partly_crystallised": false, "strongest_bragg_peak_of_the_cations": 0.352, "barriers_ev": {"electrons": -0.747, "holes": 1.271}, "r2scan_gap_at_one_k_point_ev": 1.756, "largest_force_left_ev_angstrom": 0.113, "structure_from_learned_potential": {"lattice_angstrom": [[9.567, 5.524, 0.0], [-9.567, 5.524, 0.0], [0.0, 0.0, 47.633]], "sites_fractional": [["Ga", 0.001, 0.4997, 0.581], ["Ga", 0.1665, 0.8327, 0.5892], ["Ga", 0.0015, 0.0008, 0.5905], ["Ga", 0.1707, 0.3384, 0.5917], ["Ga", 0.3385, 0.6722, 0.5869], ["Ga", 0.3328, 0.1689, 0.5888], ["Ga", 0.5007, 0.5082, 0.5888], ["Ga", 0.6725, 0.8368, 0.5883], ["Ga", 0.5044, 0.0106, 0.5894], ["Ga", 0.6648, 0.3356, 0.5893], ["Ga", 0.838, 0.6669, 0.5898], ["Ga", 0.8317, 0.1696, 0.5924], ["N", 0.1677, 0.668, 0.5746], ["N", 0.3331, 0.0009, 0.5759], ["N", 0.1658, 0.1702, 0.5765], ["N", 0.3316, 0.5017, 0.575], ["N", 0.5059, 0.8416, 0.5753], ["N", 0.4993, 0.3378, 0.5756], ["N", 0.6722, 0.6691, 0.5756], ["N", 0.8378, 0.0074, 0.5764], ["N", 0.6718, 0.1736, 0.5755], ["N", 0.8339, 0.5003, 0.575], ["N", 0.0014, 0.8353, 0.5756], ["N", 0.0012, 0.3323, 0.5763], ["Ga", 0.1684, 0.6688, 0.5333], ["Ga", 0.3337, 0.0004, 0.5348], ["Ga", 0.1663, 0.1669, 0.5353], ["Ga", 0.3327, 0.4992, 0.5345], ["Ga", 0.5017, 0.8354, 0.5345], ["Ga", 0.4996, 0.3338, 0.5348], ["Ga", 0.6673, 0.6669, 0.5346], ["Ga", 0.8344, 0.0015, 0.5353], ["Ga", 0.6679, 0.1675, 0.5349], ["Ga", 0.8312, 0.5, 0.5336], ["Ga", 0.0, 0.834, 0.5349], ["Ga", 0.0, 0.3301, 0.5344], ["N", 0.0, 0.5, 0.5211], ["N", 0.1667, 0.8333, 0.5211], ["N", 0.0, 0.0, 0.5211], ["N", 0.1667, 0.3333, 0.5211], ["N", 0.3333, 0.6667, 0.5211], ["N", 0.3333, 0.1667, 0.5211], ["N", 0.5, 0.5, 0.5211], ["N", 0.6667, 0.8333, 0.5211], ["N", 0.5, 0.0, 0.5211], ["N", 0.6667, 0.3333, 0.5211], ["N", 0.8333, 0.6667, 0.5211], ["N", 0.8333, 0.1667, 0.5211], ["Ga", 0.0, 0.5, 0.48], ["Ga", 0.1667, 0.8333, 0.48], ["Ga", 0.0, 0.0, 0.48], ["Ga", 0.1667, 0.3333, 0.48], ["Ga", 0.3333, 0.6667, 0.48], ["Ga", 0.3333, 0.1667, 0.48], ["Ga", 0.5, 0.5, 0.48], ["Ga", 0.6667, 0.8333, 0.48], ["Ga", 0.5, 0.0, 0.48], ["Ga", 0.6667, 0.3333, 0.48], ["Ga", 0.8333, 0.6667, 0.48], ["Ga", 0.8333, 0.1667, 0.48], ["N", 0.1667, 0.6667, 0.4666], ["N", 0.3333, 1.0, 0.4666], ["N", 0.1667, 0.1667, 0.4666], ["N", 0.3333, 0.5, 0.4666], ["N", 0.5, 0.8333, 0.4666], ["N", 0.5, 0.3333, 0.4666], ["N", 0.6667, 0.6667, 0.4666], ["N", 0.8333, 1.0, 0.4666], ["N", 0.6667, 0.1667, 0.4666], ["N", 0.8333, 0.5, 0.4666], ["N", 0.0, 0.8333, 0.4666], ["N", 1.0, 0.3333, 0.4666], ["Ga", 0.1667, 0.6667, 0.4255], ["Ga", 0.3333, 1.0, 0.4255], ["Ga", 0.1667, 0.1667, 0.4255], ["Ga", 0.3333, 0.5, 0.4255], ["Ga", 0.5, 0.8333, 0.4255], ["Ga", 0.5, 0.3333, 0.4255], ["Ga", 0.6667, 0.6667, 0.4255], ["Ga", 0.8333, 1.0, 0.4255], ["Ga", 0.6667, 0.1667, 0.4255], ["Ga", 0.8333, 0.5, 0.4255], ["Ga", 0.0, 0.8333, 0.4255], ["Ga", 1.0, 0.3333, 0.4255], ["N", 0.0, 0.5, 0.412], ["N", 0.1667, 0.8333, 0.412], ["N", 0.0, 0.0, 0.412], ["N", 0.1667, 0.3333, 0.412], ["N", 0.3333, 0.6667, 0.412], ["N", 0.3333, 0.1667, 0.412], ["N", 0.5, 0.5, 0.412], ["N", 0.6667, 0.8333, 0.412], ["N", 0.5, 0.0, 0.412], ["N", 0.6667, 0.3333, 0.412], ["N", 0.8333, 0.6667, 0.412], ["N", 0.8333, 0.1667, 0.412], ["Ga", 0.0, 0.5, 0.3709], ["Ga", 0.1667, 0.8333, 0.3709], ["Ga", 0.0, 0.0, 0.3709], ["Ga", 0.1667, 0.3333, 0.3709], ["Ga", 0.3333, 0.6667, 0.3709], ["Ga", 0.3333, 0.1667, 0.3709], ["Ga", 0.5, 0.5, 0.3709], ["Ga", 0.6667, 0.8333, 0.3709], ["Ga", 0.5, 0.0, 0.3709], ["Ga", 0.6667, 0.3333, 0.3709], ["Ga", 0.8333, 0.6667, 0.3709], ["Ga", 0.8333, 0.1667, 0.3709], ["N", 0.1667, 0.6667, 0.3575], ["N", 0.3333, 1.0, 0.3575], ["N", 0.1667, 0.1667, 0.3575], ["N", 0.3333, 0.5, 0.3575], ["N", 0.5, 0.8333, 0.3575], ["N", 0.5, 0.3333, 0.3575], ["N", 0.6667, 0.6667, 0.3575], ["N", 0.8333, 1.0, 0.3575], ["N", 0.6667, 0.1667, 0.3575], ["N", 0.8333, 0.5, 0.3575], ["N", 0.0, 0.8333, 0.3575], ["N", 1.0, 0.3333, 0.3575], ["H", 0.3333, 1.0, 0.3361], ["H", 0.1667, 0.1667, 0.3361], ["H", 0.3333, 0.5, 0.3361], ["H", 0.5, 0.8333, 0.3361], ["H", 0.6667, 0.6667, 0.3361], ["H", 0.6667, 0.1667, 0.3361], ["H", 0.8333, 0.5, 0.3361], ["H", 0.0, 0.8333, 0.3361], ["H", 1.0, 0.3333, 0.3361], ["Ga", 0.9936, 0.4934, 0.9996], ["Ga", 0.1627, 0.8326, 0.0007], ["Ga", 0.9941, 0.9971, 0.0], ["Ga", 0.1607, 0.3228, 0.9993], ["Ga", 0.3266, 0.6611, 0.9994], ["Ga", 0.3323, 0.166, 0.9992], ["Ga", 0.4907, 0.4964, 0.0013], ["Ga", 0.6591, 0.8285, 0.999], ["Ga", 0.4941, 0.9958, 0.9987], ["Ga", 0.6608, 0.3269, 0.001], ["Ga", 0.8296, 0.6644, 0.0022], ["Ga", 0.826, 0.1613, 0.9976], ["N", 0.1604, 0.6631, 0.0126], ["N", 0.3301, 0.9968, 0.0134], ["N", 0.1626, 0.1598, 0.0139], ["N", 0.3243, 0.4952, 0.0137], ["N", 0.4936, 0.8277, 0.0129], ["N", 0.4967, 0.3324, 0.0138], ["N", 0.6615, 0.6644, 0.0136], ["N", 0.8262, 0.9958, 0.0125], ["N", 0.6604, 0.1603, 0.0133], ["N", 0.8297, 0.4964, 0.0137], ["N", 0.9964, 0.831, 0.014], ["N", 0.9929, 0.3269, 0.0126], ["Ga", 0.166, 0.6661, 0.054], ["Ga", 0.3336, 0.0001, 0.0541], ["Ga", 0.1666, 0.166, 0.0543], ["Ga", 0.3317, 0.4993, 0.0544], ["Ga", 0.4993, 0.8328, 0.0539], ["Ga", 0.4994, 0.3329, 0.0545], ["Ga", 0.6658, 0.6669, 0.0545], ["Ga", 0.8324, 0.9999, 0.0538], ["Ga", 0.6662, 0.1653, 0.0541], ["Ga", 0.8333, 0.4993, 0.0546], ["Ga", 0.0002, 0.8338, 0.0548], ["Ga", 0.9989, 0.332, 0.0537], ["N", 0.0, 0.5, 0.068], ["N", 0.1667, 0.8333, 0.068], ["N", 0.0, 0.0, 0.068], ["N", 0.1667, 0.3333, 0.068], ["N", 0.3333, 0.6667, 0.068], ["N", 0.3333, 0.1667, 0.068], ["N", 0.5, 0.5, 0.068], ["N", 0.6667, 0.8333, 0.068], ["N", 0.5, 0.0, 0.068], ["N", 0.6667, 0.3333, 0.068], ["N", 0.8333, 0.6667, 0.068], ["N", 0.8333, 0.1667, 0.068], ["Ga", 0.0, 0.5, 0.109], ["Ga", 0.1667, 0.8333, 0.109], ["Ga", 0.0, 0.0, 0.109], ["Ga", 0.1667, 0.3333, 0.109], ["Ga", 0.3333, 0.6667, 0.109], ["Ga", 0.3333, 0.1667, 0.109], ["Ga", 0.5, 0.5, 0.109], ["Ga", 0.6667, 0.8333, 0.109], ["Ga", 0.5, 0.0, 0.109], ["Ga", 0.6667, 0.3333, 0.109], ["Ga", 0.8333, 0.6667, 0.109], ["Ga", 0.8333, 0.1667, 0.109], ["N", 0.1667, 0.6667, 0.1225], ["N", 0.3333, 1.0, 0.1225], ["N", 0.1667, 0.1667, 0.1225], ["N", 0.3333, 0.5, 0.1225], ["N", 0.5, 0.8333, 0.1225], ["N", 0.5, 0.3333, 0.1225], ["N", 0.6667, 0.6667, 0.1225], ["N", 0.8333, 1.0, 0.1225], ["N", 0.6667, 0.1667, 0.1225], ["N", 0.8333, 0.5, 0.1225], ["N", 0.0, 0.8333, 0.1225], ["N", 1.0, 0.3333, 0.1225], ["Ga", 0.1667, 0.6667, 0.1636], ["Ga", 0.3333, 1.0, 0.1636], ["Ga", 0.1667, 0.1667, 0.1636], ["Ga", 0.3333, 0.5, 0.1636], ["Ga", 0.5, 0.8333, 0.1636], ["Ga", 0.5, 0.3333, 0.1636], ["Ga", 0.6667, 0.6667, 0.1636], ["Ga", 0.8333, 1.0, 0.1636], ["Ga", 0.6667, 0.1667, 0.1636], ["Ga", 0.8333, 0.5, 0.1636], ["Ga", 0.0, 0.8333, 0.1636], ["Ga", 1.0, 0.3333, 0.1636], ["N", 0.0, 0.5, 0.177], ["N", 0.1667, 0.8333, 0.177], ["N", 0.0, 0.0, 0.177], ["N", 0.1667, 0.3333, 0.177], ["N", 0.3333, 0.6667, 0.177], ["N", 0.3333, 0.1667, 0.177], ["N", 0.5, 0.5, 0.177], ["N", 0.6667, 0.8333, 0.177], ["N", 0.5, 0.0, 0.177], ["N", 0.6667, 0.3333, 0.177], ["N", 0.8333, 0.6667, 0.177], ["N", 0.8333, 0.1667, 0.177], ["Ga", 0.0, 0.5, 0.2181], ["Ga", 0.1667, 0.8333, 0.2181], ["Ga", 0.0, 0.0, 0.2181], ["Ga", 0.1667, 0.3333, 0.2181], ["Ga", 0.3333, 0.6667, 0.2181], ["Ga", 0.3333, 0.1667, 0.2181], ["Ga", 0.5, 0.5, 0.2181], ["Ga", 0.6667, 0.8333, 0.2181], ["Ga", 0.5, 0.0, 0.2181], ["Ga", 0.6667, 0.3333, 0.2181], ["Ga", 0.8333, 0.6667, 0.2181], ["Ga", 0.8333, 0.1667, 0.2181], ["N", 0.1667, 0.6667, 0.2315], ["N", 0.3333, 1.0, 0.2315], ["N", 0.1667, 0.1667, 0.2315], ["N", 0.3333, 0.5, 0.2315], ["N", 0.5, 0.8333, 0.2315], ["N", 0.5, 0.3333, 0.2315], ["N", 0.6667, 0.6667, 0.2315], ["N", 0.8333, 1.0, 0.2315], ["N", 0.6667, 0.1667, 0.2315], ["N", 0.8333, 0.5, 0.2315], ["N", 0.0, 0.8333, 0.2315], ["N", 1.0, 0.3333, 0.2315], ["H", 0.3333, 1.0, 0.253], ["H", 0.1667, 0.1667, 0.253], ["H", 0.3333, 0.5, 0.253], ["H", 0.5, 0.8333, 0.253], ["H", 0.6667, 0.6667, 0.253], ["H", 0.6667, 0.1667, 0.253], ["H", 0.8333, 0.5, 0.253], ["H", 0.0, 0.8333, 0.253], ["H", 1.0, 0.3333, 0.253], ["In", 0.0166, 0.652, 0.6538], ["Lu", 0.2086, 0.0997, 0.832], ["O", 0.7505, 0.1325, 0.766], ["O", 0.2165, 0.4478, 0.7334], ["In", 0.32, 0.8298, 0.937], ["In", 0.0387, 0.2784, 0.8719], ["O", 0.9554, 0.3942, 0.7983], ["O", 0.4876, 0.9718, 0.9604], ["O", 0.6833, 0.8401, 0.627], ["O", 0.1908, 0.6253, 0.6737], ["Lu", 0.1683, 0.0242, 0.9397], ["O", 0.7996, 0.9544, 0.9076], ["O", 0.8268, 0.6625, 0.9628], ["O", 0.8257, 0.9455, 0.7366], ["O", 0.4771, 0.7623, 0.6794], ["O", 0.8701, 0.1111, 0.8514], ["Lu", 0.0007, 0.1617, 0.654], ["O", 0.9345, 0.6221, 0.8568], ["O", 0.1522, 0.3019, 0.9619], ["Lu", 0.8175, 0.7953, 0.653], ["O", 0.7119, 0.3067, 0.812], ["O", 0.748, 0.7247, 0.8533], ["O", 0.5296, 0.0386, 0.6276], ["O", 0.701, 0.672, 0.6899], ["In", 0.4127, 0.8226, 0.8253], ["Lu", 0.2037, 0.9913, 0.6533], ["O", 0.844, 0.9697, 0.6821], ["Lu", 0.6451, 0.8145, 0.709], ["Lu", 0.8067, 0.3104, 0.9322], ["Lu", 0.1552, 0.8115, 0.7638], ["In", 0.5299, 0.9947, 0.7686], ["O", 0.3845, 0.0853, 0.847], ["O", 0.3766, 0.293, 0.8077], ["In", 0.0418, 0.5592, 0.8278], ["O", 0.8057, 0.4948, 0.9154], ["In", 0.9866, 0.6536, 0.9376], ["O", 0.0183, 0.2731, 0.6935], ["In", 0.2264, 0.2919, 0.7087], ["O", 0.5609, 0.6447, 0.7409], ["O", 0.7171, 0.4935, 0.7452], ["O", 0.2717, 0.5031, 0.7899], ["O", 0.1617, 0.8141, 0.6274], ["O", 0.5695, 0.3535, 0.8697], ["Lu", 0.6496, 0.9889, 0.9316], ["Lu", 0.4826, 0.3518, 0.6475], ["O", 0.4853, 0.5003, 0.9624], ["O", 0.2348, 0.7612, 0.8508], ["O", 0.2828, 0.9868, 0.9049], ["O", 0.4254, 0.6598, 0.8445], ["In", 0.299, 0.6487, 0.88], ["O", 0.0351, 0.9252, 0.8526], ["O", 0.1898, 0.6784, 0.7333], ["O", 0.3303, 0.1696, 0.6275], ["O", 0.8143, 0.8054, 0.7931], ["O", 0.3097, 0.508, 0.9069], ["In", 0.5755, 0.4814, 0.7109], ["In", 0.765, 0.6911, 0.7563], ["O", 0.6548, 0.3459, 0.6273], ["In", 0.3216, 0.5377, 0.6521], ["O", 0.5912, 0.9914, 0.8121], ["O", 0.668, 0.3301, 0.9625], ["O", 0.166, 0.3485, 0.6306], ["In", 0.5347, 0.2753, 0.8282], ["In", 0.6445, 0.4831, 0.9449], ["Lu", 0.148, 0.4471, 0.9378], ["O", 0.4621, 0.8077, 0.9095], ["O", 0.1553, 0.835, 0.9603], ["In", 0.9069, 0.7508, 0.8245], ["O", 0.9278, 0.3571, 0.7405], ["Lu", 0.7632, 0.3499, 0.7674], ["O", 0.4059, 0.2937, 0.727], ["In", 0.4777, 0.6431, 0.9337], ["In", 0.1143, 0.8131, 0.8791], ["O", 0.9049, 0.4614, 0.674], ["In", 0.8408, 0.925, 0.8679], ["Lu", 0.8087, 0.1657, 0.8117], ["O", 0.3516, 0.6933, 0.6247], ["O", 0.3116, 0.6495, 0.9598], ["Lu", 0.8372, 0.1455, 0.7223], ["O", 0.1989, 0.2594, 0.8541], ["O", 0.6752, 0.1384, 0.6986], ["O", 0.8448, 0.192, 0.6313], ["O", 0.489, 0.5217, 0.6269], ["O", 0.3844, 0.4344, 0.6805], ["O", 0.6485, 0.8183, 0.9591], ["O", 0.9844, 0.9771, 0.9615], ["In", 0.8223, 0.8251, 0.9368], ["O", 0.3354, 0.1561, 0.9615], ["O", 0.8545, 0.6561, 0.6279], ["Lu", 0.3612, 0.6442, 0.7544], ["O", 0.1586, 0.0026, 0.7912], ["O", 0.3439, 0.8029, 0.7837], ["O", 0.1199, 0.1362, 0.7413], ["O", 0.3029, 0.9928, 0.741], ["O", 0.0026, 0.1739, 0.795], ["O", 0.3514, 0.9824, 0.6823], ["Lu", 0.0583, 0.4806, 0.7063], ["Lu", 0.7344, 0.2705, 0.6594], ["O", 0.9815, 0.8132, 0.9118], ["O", 0.6502, 0.6304, 0.9145], ["Lu", 0.4837, 0.1421, 0.7119], ["O", 0.5791, 0.3212, 0.6837], ["O", 0.9901, 0.4875, 0.9597], ["O", 0.5399, 0.1887, 0.7599], ["O", 0.9833, 0.3302, 0.908], ["O", 0.4938, 0.8605, 0.7332], ["O", 0.1555, 0.682, 0.9092], ["Lu", 0.3244, 0.1695, 0.764], ["In", 0.0819, 0.3566, 0.7704], ["O", 0.1402, 0.4717, 0.8504], ["Lu", 0.3141, 0.4496, 0.8289], ["Lu", 0.733, 0.5598, 0.88], ["In", 0.5241, 0.8683, 0.6425], ["O", 0.6372, 0.15, 0.9074], ["O", 0.1519, 0.1177, 0.681], ["Lu", 0.9719, 0.997, 0.7727], ["Lu", 0.0023, 0.9508, 0.7089], ["In", 0.3254, 0.8027, 0.7002], ["O", 0.0157, 0.6848, 0.7988], ["In", 0.4718, 0.1433, 0.8878], ["O", 0.0024, 0.9919, 0.6294], ["O", 0.9791, 0.8181, 0.7449], ["O", 0.7968, 0.1503, 0.9593], ["O", 0.0141, 0.8201, 0.6761]]}, "structure_after_r2scan": {"lattice_angstrom": [[9.567, 5.524, 0.0], [-9.567, 5.524, 0.0], [0.0, 0.0, 47.633]], "sites_fractional": [["Ga", 0.0024, 0.5007, 0.5812], ["Ga", 0.1683, 0.8344, 0.5893], ["Ga", 0.0034, 0.0025, 0.5906], ["Ga", 0.1726, 0.3403, 0.5917], ["Ga", 0.3399, 0.6734, 0.5871], ["Ga", 0.3345, 0.1705, 0.5888], ["Ga", 0.5024, 0.5092, 0.5889], ["Ga", 0.6738, 0.8378, 0.5884], ["Ga", 0.5061, 0.0121, 0.5894], ["Ga", 0.6665, 0.3369, 0.5894], ["Ga", 0.8398, 0.6685, 0.5899], ["Ga", 0.8338, 0.171, 0.5923], ["N", 0.1693, 0.6694, 0.5748], ["N", 0.3349, 0.0027, 0.5759], ["N", 0.1676, 0.1719, 0.5765], ["N", 0.3335, 0.5034, 0.5751], ["N", 0.5074, 0.8429, 0.5754], ["N", 0.5011, 0.3389, 0.5756], ["N", 0.6738, 0.6705, 0.5756], ["N", 0.8392, 0.0082, 0.5765], ["N", 0.6736, 0.175, 0.5756], ["N", 0.8352, 0.5016, 0.5751], ["N", 0.0033, 0.8369, 0.5757], ["N", 0.003, 0.3335, 0.5763], ["Ga", 0.1687, 0.669, 0.5335], ["Ga", 0.3339, 0.0006, 0.5349], ["Ga", 0.1664, 0.1672, 0.5354], ["Ga", 0.3329, 0.4993, 0.5346], ["Ga", 0.502, 0.8357, 0.5346], ["Ga", 0.4998, 0.334, 0.5348], ["Ga", 0.6676, 0.6671, 0.5348], ["Ga", 0.8347, 0.0016, 0.5354], ["Ga", 0.6681, 0.1677, 0.535], ["Ga", 0.8313, 0.5001, 0.5338], ["Ga", 0.0002, 0.8343, 0.535], ["Ga", 0.0002, 0.3303, 0.5345], ["N", 0.0, 0.5, 0.5211], ["N", 0.1667, 0.8333, 0.5211], ["N", 0.0, 0.0, 0.5211], ["N", 0.1667, 0.3333, 0.5211], ["N", 0.3333, 0.6667, 0.5211], ["N", 0.3333, 0.1667, 0.5211], ["N", 0.5, 0.5, 0.5211], ["N", 0.6667, 0.8333, 0.5211], ["N", 0.5, 0.0, 0.5211], ["N", 0.6667, 0.3333, 0.5211], ["N", 0.8333, 0.6667, 0.5211], ["N", 0.8333, 0.1667, 0.5211], ["Ga", 0.0, 0.5, 0.48], ["Ga", 0.1667, 0.8333, 0.48], ["Ga", 0.0, 0.0, 0.48], ["Ga", 0.1667, 0.3333, 0.48], ["Ga", 0.3333, 0.6667, 0.48], ["Ga", 0.3333, 0.1667, 0.48], ["Ga", 0.5, 0.5, 0.48], ["Ga", 0.6667, 0.8333, 0.48], ["Ga", 0.5, 0.0, 0.48], ["Ga", 0.6667, 0.3333, 0.48], ["Ga", 0.8333, 0.6667, 0.48], ["Ga", 0.8333, 0.1667, 0.48], ["N", 0.1667, 0.6667, 0.4666], ["N", 0.3333, 1.0, 0.4666], ["N", 0.1667, 0.1667, 0.4666], ["N", 0.3333, 0.5, 0.4666], ["N", 0.5, 0.8333, 0.4666], ["N", 0.5, 0.3333, 0.4666], ["N", 0.6667, 0.6667, 0.4666], ["N", 0.8333, 1.0, 0.4666], ["N", 0.6667, 0.1667, 0.4666], ["N", 0.8333, 0.5, 0.4666], ["N", 0.0, 0.8333, 0.4666], ["N", 1.0, 0.3333, 0.4666], ["Ga", 0.1667, 0.6667, 0.4255], ["Ga", 0.3333, 1.0, 0.4255], ["Ga", 0.1667, 0.1667, 0.4255], ["Ga", 0.3333, 0.5, 0.4255], ["Ga", 0.5, 0.8333, 0.4255], ["Ga", 0.5, 0.3333, 0.4255], ["Ga", 0.6667, 0.6667, 0.4255], ["Ga", 0.8333, 1.0, 0.4255], ["Ga", 0.6667, 0.1667, 0.4255], ["Ga", 0.8333, 0.5, 0.4255], ["Ga", 0.0, 0.8333, 0.4255], ["Ga", 1.0, 0.3333, 0.4255], ["N", 0.0, 0.5, 0.412], ["N", 0.1667, 0.8333, 0.412], ["N", 0.0, 0.0, 0.412], ["N", 0.1667, 0.3333, 0.412], ["N", 0.3333, 0.6667, 0.412], ["N", 0.3333, 0.1667, 0.412], ["N", 0.5, 0.5, 0.412], ["N", 0.6667, 0.8333, 0.412], ["N", 0.5, 0.0, 0.412], ["N", 0.6667, 0.3333, 0.412], ["N", 0.8333, 0.6667, 0.412], ["N", 0.8333, 0.1667, 0.412], ["Ga", 0.0, 0.5, 0.3709], ["Ga", 0.1667, 0.8333, 0.3709], ["Ga", 0.0, 0.0, 0.3709], ["Ga", 0.1667, 0.3333, 0.3709], ["Ga", 0.3333, 0.6667, 0.3709], ["Ga", 0.3333, 0.1667, 0.3709], ["Ga", 0.5, 0.5, 0.3709], ["Ga", 0.6667, 0.8333, 0.3709], ["Ga", 0.5, 0.0, 0.3709], ["Ga", 0.6667, 0.3333, 0.3709], ["Ga", 0.8333, 0.6667, 0.3709], ["Ga", 0.8333, 0.1667, 0.3709], ["N", 0.1667, 0.6667, 0.3575], ["N", 0.3333, 1.0, 0.3575], ["N", 0.1667, 0.1667, 0.3575], ["N", 0.3333, 0.5, 0.3575], ["N", 0.5, 0.8333, 0.3575], ["N", 0.5, 0.3333, 0.3575], ["N", 0.6667, 0.6667, 0.3575], ["N", 0.8333, 1.0, 0.3575], ["N", 0.6667, 0.1667, 0.3575], ["N", 0.8333, 0.5, 0.3575], ["N", 0.0, 0.8333, 0.3575], ["N", 1.0, 0.3333, 0.3575], ["H", 0.3333, 1.0, 0.3361], ["H", 0.1667, 0.1667, 0.3361], ["H", 0.3333, 0.5, 0.3361], ["H", 0.5, 0.8333, 0.3361], ["H", 0.6667, 0.6667, 0.3361], ["H", 0.6667, 0.1667, 0.3361], ["H", 0.8333, 0.5, 0.3361], ["H", 0.0, 0.8333, 0.3361], ["H", 1.0, 0.3333, 0.3361], ["Ga", 0.9962, 0.4934, 0.9999], ["Ga", 0.1652, 0.8327, 0.0009], ["Ga", 0.9965, 0.997, 0.0003], ["Ga", 0.1631, 0.3229, 0.9994], ["Ga", 0.3293, 0.6611, 0.9996], ["Ga", 0.3341, 0.1651, 0.9995], ["Ga", 0.4932, 0.4959, 0.0012], ["Ga", 0.6618, 0.8283, 0.9993], ["Ga", 0.4968, 0.9956, 0.999], ["Ga", 0.663, 0.3265, 0.001], ["Ga", 0.8321, 0.6643, 0.0025], ["Ga", 0.8282, 0.1613, 0.9979], ["N", 0.1629, 0.6631, 0.0127], ["N", 0.3327, 0.9965, 0.0135], ["N", 0.1648, 0.1598, 0.014], ["N", 0.3271, 0.4952, 0.0137], ["N", 0.4962, 0.8276, 0.013], ["N", 0.4988, 0.332, 0.0138], ["N", 0.6637, 0.664, 0.0136], ["N", 0.8285, 0.9957, 0.0126], ["N", 0.6628, 0.1604, 0.0134], ["N", 0.8319, 0.496, 0.0137], ["N", 0.9987, 0.8309, 0.0141], ["N", 0.9954, 0.327, 0.0127], ["Ga", 0.1663, 0.6662, 0.0542], ["Ga", 0.3339, 0.0001, 0.0543], ["Ga", 0.1668, 0.166, 0.0544], ["Ga", 0.332, 0.4993, 0.0544], ["Ga", 0.4996, 0.8328, 0.054], ["Ga", 0.4996, 0.3329, 0.0545], ["Ga", 0.666, 0.6668, 0.0546], ["Ga", 0.8326, 0.9999, 0.0539], ["Ga", 0.6663, 0.1653, 0.0542], ["Ga", 0.8334, 0.4992, 0.0547], ["Ga", 0.0005, 0.8338, 0.0549], ["Ga", 0.9992, 0.332, 0.0538], ["N", 0.0, 0.5, 0.068], ["N", 0.1667, 0.8333, 0.068], ["N", 0.0, 0.0, 0.068], ["N", 0.1667, 0.3333, 0.068], ["N", 0.3333, 0.6667, 0.068], ["N", 0.3333, 0.1667, 0.068], ["N", 0.5, 0.5, 0.068], ["N", 0.6667, 0.8333, 0.068], ["N", 0.5, 0.0, 0.068], ["N", 0.6667, 0.3333, 0.068], ["N", 0.8333, 0.6667, 0.068], ["N", 0.8333, 0.1667, 0.068], ["Ga", 0.0, 0.5, 0.109], ["Ga", 0.1667, 0.8333, 0.109], ["Ga", 0.0, 0.0, 0.109], ["Ga", 0.1667, 0.3333, 0.109], ["Ga", 0.3333, 0.6667, 0.109], ["Ga", 0.3333, 0.1667, 0.109], ["Ga", 0.5, 0.5, 0.109], ["Ga", 0.6667, 0.8333, 0.109], ["Ga", 0.5, 0.0, 0.109], ["Ga", 0.6667, 0.3333, 0.109], ["Ga", 0.8333, 0.6667, 0.109], ["Ga", 0.8333, 0.1667, 0.109], ["N", 0.1667, 0.6667, 0.1225], ["N", 0.3333, 1.0, 0.1225], ["N", 0.1667, 0.1667, 0.1225], ["N", 0.3333, 0.5, 0.1225], ["N", 0.5, 0.8333, 0.1225], ["N", 0.5, 0.3333, 0.1225], ["N", 0.6667, 0.6667, 0.1225], ["N", 0.8333, 1.0, 0.1225], ["N", 0.6667, 0.1667, 0.1225], ["N", 0.8333, 0.5, 0.1225], ["N", 0.0, 0.8333, 0.1225], ["N", 1.0, 0.3333, 0.1225], ["Ga", 0.1667, 0.6667, 0.1636], ["Ga", 0.3333, 1.0, 0.1636], ["Ga", 0.1667, 0.1667, 0.1636], ["Ga", 0.3333, 0.5, 0.1636], ["Ga", 0.5, 0.8333, 0.1636], ["Ga", 0.5, 0.3333, 0.1636], ["Ga", 0.6667, 0.6667, 0.1636], ["Ga", 0.8333, 1.0, 0.1636], ["Ga", 0.6667, 0.1667, 0.1636], ["Ga", 0.8333, 0.5, 0.1636], ["Ga", 0.0, 0.8333, 0.1636], ["Ga", 1.0, 0.3333, 0.1636], ["N", 0.0, 0.5, 0.177], ["N", 0.1667, 0.8333, 0.177], ["N", 0.0, 0.0, 0.177], ["N", 0.1667, 0.3333, 0.177], ["N", 0.3333, 0.6667, 0.177], ["N", 0.3333, 0.1667, 0.177], ["N", 0.5, 0.5, 0.177], ["N", 0.6667, 0.8333, 0.177], ["N", 0.5, 0.0, 0.177], ["N", 0.6667, 0.3333, 0.177], ["N", 0.8333, 0.6667, 0.177], ["N", 0.8333, 0.1667, 0.177], ["Ga", 0.0, 0.5, 0.2181], ["Ga", 0.1667, 0.8333, 0.2181], ["Ga", 0.0, 0.0, 0.2181], ["Ga", 0.1667, 0.3333, 0.2181], ["Ga", 0.3333, 0.6667, 0.2181], ["Ga", 0.3333, 0.1667, 0.2181], ["Ga", 0.5, 0.5, 0.2181], ["Ga", 0.6667, 0.8333, 0.2181], ["Ga", 0.5, 0.0, 0.2181], ["Ga", 0.6667, 0.3333, 0.2181], ["Ga", 0.8333, 0.6667, 0.2181], ["Ga", 0.8333, 0.1667, 0.2181], ["N", 0.1667, 0.6667, 0.2315], ["N", 0.3333, 1.0, 0.2315], ["N", 0.1667, 0.1667, 0.2315], ["N", 0.3333, 0.5, 0.2315], ["N", 0.5, 0.8333, 0.2315], ["N", 0.5, 0.3333, 0.2315], ["N", 0.6667, 0.6667, 0.2315], ["N", 0.8333, 1.0, 0.2315], ["N", 0.6667, 0.1667, 0.2315], ["N", 0.8333, 0.5, 0.2315], ["N", 0.0, 0.8333, 0.2315], ["N", 1.0, 0.3333, 0.2315], ["H", 0.3333, 1.0, 0.253], ["H", 0.1667, 0.1667, 0.253], ["H", 0.3333, 0.5, 0.253], ["H", 0.5, 0.8333, 0.253], ["H", 0.6667, 0.6667, 0.253], ["H", 0.6667, 0.1667, 0.253], ["H", 0.8333, 0.5, 0.253], ["H", 0.0, 0.8333, 0.253], ["H", 1.0, 0.3333, 0.253], ["In", 0.0225, 0.6562, 0.6539], ["Lu", 0.214, 0.1017, 0.8327], ["O", 0.7543, 0.1381, 0.7668], ["O", 0.2236, 0.4521, 0.7342], ["In", 0.3254, 0.8321, 0.9374], ["In", 0.0435, 0.2794, 0.8719], ["O", 0.9637, 0.3997, 0.7987], ["O", 0.494, 0.9727, 0.9606], ["O", 0.6846, 0.8407, 0.627], ["O", 0.1972, 0.6328, 0.6745], ["Lu", 0.1719, 0.0267, 0.9395], ["O", 0.8086, 0.9563, 0.9078], ["O", 0.8316, 0.6617, 0.963], ["O", 0.833, 0.9515, 0.7372], ["O", 0.4828, 0.7691, 0.6798], ["O", 0.8739, 0.112, 0.8512], ["Lu", 0.0042, 0.1652, 0.6544], ["O", 0.94, 0.6236, 0.8572], ["O", 0.1577, 0.3037, 0.9619], ["Lu", 0.8213, 0.799, 0.653], ["O", 0.7258, 0.3224, 0.8132], ["O", 0.7508, 0.7235, 0.8535], ["O", 0.5315, 0.0409, 0.6277], ["O", 0.7077, 0.6794, 0.6906], ["In", 0.4191, 0.8333, 0.8263], ["Lu", 0.209, 0.9957, 0.6536], ["O", 0.8486, 0.9729, 0.6819], ["Lu", 0.6519, 0.8233, 0.7091], ["Lu", 0.8133, 0.3108, 0.9322], ["Lu", 0.164, 0.817, 0.7648], ["In", 0.5312, 0.0034, 0.7686], ["O", 0.3875, 0.0825, 0.8478], ["O", 0.3858, 0.2955, 0.8088], ["In", 0.05, 0.5635, 0.8283], ["O", 0.8126, 0.4962, 0.9155], ["In", 0.993, 0.6549, 0.938], ["O", 0.0247, 0.2766, 0.6945], ["In", 0.2329, 0.2957, 0.7092], ["O", 0.568, 0.6516, 0.7411], ["O", 0.726, 0.5037, 0.7454], ["O", 0.2816, 0.5092, 0.7909], ["O", 0.1668, 0.8186, 0.6275], ["O", 0.5745, 0.3497, 0.8703], ["Lu", 0.6561, 0.988, 0.9319], ["Lu", 0.4852, 0.353, 0.6479], ["O", 0.4904, 0.4997, 0.9624], ["O", 0.2388, 0.763, 0.8514], ["O", 0.2898, 0.9855, 0.9056], ["O", 0.4326, 0.6686, 0.8448], ["In", 0.3053, 0.6514, 0.8805], ["O", 0.0393, 0.9265, 0.853], ["O", 0.1977, 0.683, 0.7341], ["O", 0.3337, 0.1722, 0.6274], ["O", 0.8228, 0.8117, 0.7935], ["O", 0.3165, 0.5085, 0.9068], ["In", 0.5821, 0.4878, 0.7113], ["In", 0.7737, 0.7017, 0.7561], ["O", 0.6574, 0.3479, 0.6274], ["In", 0.3259, 0.5407, 0.6524], ["O", 0.5895, 0.0121, 0.8133], ["O", 0.6723, 0.3297, 0.9625], ["O", 0.1675, 0.3522, 0.6308], ["In", 0.5407, 0.2684, 0.8287], ["In", 0.6504, 0.4837, 0.9449], ["Lu", 0.1547, 0.4496, 0.9379], ["O", 0.4679, 0.8083, 0.9099], ["O", 0.1601, 0.8355, 0.9607], ["In", 0.9107, 0.7509, 0.8249], ["O", 0.9346, 0.3659, 0.7413], ["Lu", 0.7737, 0.3632, 0.7684], ["O", 0.4134, 0.2991, 0.7272], ["In", 0.4837, 0.6435, 0.9339], ["In", 0.1194, 0.8137, 0.8795], ["O", 0.9129, 0.4626, 0.6732], ["In", 0.8422, 0.9245, 0.8676], ["Lu", 0.8144, 0.1731, 0.8119], ["O", 0.3549, 0.6947, 0.6248], ["O", 0.3174, 0.6507, 0.96], ["Lu", 0.8425, 0.1531, 0.7238], ["O", 0.2058, 0.2622, 0.8551], ["O", 0.6833, 0.1446, 0.6991], ["O", 0.8478, 0.1943, 0.6312], ["O", 0.4899, 0.5204, 0.6269], ["O", 0.3893, 0.4397, 0.681], ["O", 0.6541, 0.8175, 0.9593], ["O", 0.989, 0.977, 0.9619], ["In", 0.8281, 0.8245, 0.937], ["O", 0.338, 0.154, 0.9619], ["O", 0.8601, 0.6604, 0.628], ["Lu", 0.3702, 0.6501, 0.7551], ["O", 0.1686, 0.0081, 0.7916], ["O", 0.3519, 0.8058, 0.7846], ["O", 0.1318, 0.1365, 0.7414], ["O", 0.3256, 1.0, 0.7441], ["O", 0.01, 0.1799, 0.7951], ["O", 0.3547, 0.9903, 0.6838], ["Lu", 0.0643, 0.4853, 0.7067], ["Lu", 0.7385, 0.2731, 0.6593], ["O", 0.9902, 0.8163, 0.9124], ["O", 0.6568, 0.6316, 0.9145], ["Lu", 0.4945, 0.1508, 0.7126], ["O", 0.5877, 0.3279, 0.6839], ["O", 0.9952, 0.4874, 0.9599], ["O", 0.5534, 0.2056, 0.7605], ["O", 0.9898, 0.3309, 0.9082], ["O", 0.5013, 0.8664, 0.7336], ["O", 0.1615, 0.6824, 0.9096], ["Lu", 0.3356, 0.1787, 0.7651], ["In", 0.0917, 0.3647, 0.7712], ["O", 0.1472, 0.4739, 0.8509], ["Lu", 0.324, 0.4561, 0.83], ["Lu", 0.7377, 0.5573, 0.88], ["In", 0.5262, 0.8708, 0.6426], ["O", 0.645, 0.1494, 0.9074], ["O", 0.1566, 0.1225, 0.6809], ["Lu", 0.9827, 0.0038, 0.7731], ["Lu", 0.0065, 0.9549, 0.7087], ["In", 0.3326, 0.8098, 0.7011], ["O", 0.0232, 0.6894, 0.7992], ["In", 0.4777, 0.1414, 0.8885], ["O", 0.0058, 0.9956, 0.6297], ["O", 0.9896, 0.8253, 0.745], ["O", 0.8023, 0.1509, 0.9595], ["O", 0.0189, 0.8243, 0.6761]]}, "definitions": "The barrier for holes is the channel's valence edge less the insulator's, and that for electrons is the insulator's conduction edge less the channel's. By our own rule, the glass's valence edge passes over one filled level for every 20 anions, which in oxides usually puts it 0.2 to 0.7 eV under the highest, and with nitrogen can put it further. Its conduction edge passes over up to as many empty levels that are spread over fewer than ten atoms.", "run_times": ["r²SCAN and HSE06 on the channel's crystal (4 atoms): 11 s on 16 vCPUs (Intel Xeon).", "melt, quench and vibrations of the glass with PET-MAD, 6 runs (110 atoms): 2,014 to 2,132 s each on 4 vCPUs (AMD EPYC).", "r²SCAN relaxation of the glass in the DFT code, 6 runs (110 atoms): 348 to 1,799 s each on 16 vCPUs (Intel Xeon).", "levels of the glass in the DFT code, once with HSE06 and twice with dielectric-dependent PBE0, 6 runs (110 atoms): 777 to 2,196 s each on 16 vCPUs (Intel Xeon).", "melt and quench of the insulator on the channel with PET-MAD, 10 runs (292 atoms): 897 to 1,682 s each on 16 vCPUs (AMD EPYC, Intel Xeon).", "r²SCAN relaxation of the stack in the DFT code, 10 runs (382 atoms): 546 to 1,204 s each on 16 vCPUs (Intel Xeon)."]}